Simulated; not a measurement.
{"what": "Modifying a surface, as before an etch: added HF, on Si(111), with one H on each top Si atom", "coverage": "2 HF molecules in the cell, which is 1.7 per nm², or 2/9 for each (1×1) cell of the unreconstructed face", "series": "The coverage changes, through 1, 2, 3, 4 and 6 in the cell.", "method": "Plane-wave PAW DFT in our DFT code, with a smooth cutoff centred on 570 eV, a Γ-centred 3×3 mesh, a dipole correction, and Gaussian smearing of 0.02 eV, extrapolated to zero. Slabs and gases were relaxed in r²SCAN+rVV10. RPBE, rev-vdW-DF2 and HSE06 are single points on the r²SCAN+rVV10 structures and lattice, and of those only rev-vdW-DF2 has dispersion. The cell keeps the untreated lattice, so a modified layer can be strained. Energies have no zero-point, thermal or spin–orbit terms, and none is a barrier. Each slab's energy had a search for lower electronic states, spin-polarised ones included (a lighter one in HSE06). Each gas is the lowest of a few shapes, in each functional's own lowest spin, which needn't be the measured ground state.", "starting_surface": "H₁₈Si₅₄, over 115.2 Å². The slab was cut from the bulk crystal, with 3 bilayers and an H-capped back. The lowest bilayer and its H are held.", "search": "Basin hopping with short anneals, on the learned potentials PET-MAD-XS and PET-MAD-S (1.6), which have no spin, tried 3,747 structures, with the added atoms on the surface, in its bonds and beneath it. From the lowest, 400 more were tried on another learned potential. The lowest structures on like materials, at a neighbouring coverage (after a further search) and with other added elements were also tried here, first on a learned potential. The surface's own atoms could move, but none was added or lost. A structure didn't count if a molecule had come off (but for a hydride that hydrogen bonds hold), if two like added atoms had bonded, if one lay among the held atoms, or if it stood over 6 Å above the starting top. DFT calculated 21 of them and relaxed 12, with PET-MAD-S choosing the optimiser's steps. The lowest in this cell needn't be the real surface's form, nor one that it can reach.", "known_errors": "This kind's check against measurements passed for structures, and missed for energies and levels. In r²SCAN+rVV10, 25 bond lengths of adatoms on metals, Si and Ge were off by a mean 1.3% (0.03 Å), and the commonest site was right in all 30 layers, though for I on Ni(100) the lowest structure was a rebuilt one, and not the measured overlayer. It overbound H, O, Cl and I on metals by a mean 12% of the bond to the free atom (0.41 eV in 14 cases, against a mark of 8%), and by 28% in the four with a halogen. On those 14, rev-vdW-DF2 erred by 12% and RPBE by 5%. They take the lowest calculated coverage, which can be below the measured one. In r²SCAN+rVV10, eight changes of a work function, ionisation energy or electron affinity were off by a mean 38% (0.51 eV, against a mark of 25%), and 11 of 12 measured signs were right. The largest error was 87% (2.6 eV), for O on diamond, where the search found a rebuilt layer that the real surface needn't have. No binding energy was checked on a semiconductor. Against nine measured enthalpies of reactions among main-group gases, the bare electronic energies were off by a mean 2% (0.16 eV) in r²SCAN+rVV10, 8% in RPBE, 5% in rev-vdW-DF2 and 2% in HSE06. Against four of tungsten's fluorides, which also lack spin–orbit coupling, r²SCAN+rVV10 overbound by a mean 7% (0.9 eV). Removal energies haven't been checked against measurements, and aren't etch rates. They can jump by several eV between coverages, with how well the hole heals. Of about 1,600 whose remaining atoms another calculation also reached, a fifth were over 10% lower with the rest in its lowest known form. RPBE's removal energies can be far below the others'. In one test each on Si, TiN and HfO₂, relaxing the slabs in RPBE at its own volume raised them by 1, 5 and 19% (up to 0.65 eV), which closed under a fifth of that difference. A second search, twice as hard and from another seed, ended over 0.05 eV a cell above or below the first in 3 of 78 plain overlayers, and in 33 of 76 rebuilt layers. Those 33 differed by a median 3% of the mean reaction energy (0.04 eV), and four by over 10%. On the same structures and one k-point, VASP differed from our DFT code by a mean 0.7% in both 173 reaction energies (0.01 eV) and 100 removal energies (0.03 eV). Lower structures can still have been missed. A rebuilt layer's shift of levels depends on the structure that its search ended in, which all the methods share. In 76 such layers a second search moved it by a mean 22% (0.24 eV) in r²SCAN+rVV10, and by up to 2 eV, with a change of sign. It moved 78 plain overlayers' shifts by a mean 4%, and seven of those by 0.05 to 0.5 eV.", "lowest_structure_in_r²SCAN+rVV10": "Back bonds broken in the cell: 3. Added atoms that lie beneath a neighbour: 0. Atoms other than H, N, O, S and halogens that lie over 1.2 Å from the starting places that they best match: 1 Si (up to 7.0 Å; 1 lifted by over 1.5 Å, and at most 2.3). Still whole: 0 of the 2 HF. New bonds among the surface's own atoms: 1 Si–Si.", "reaction_energies_eV (negative is downhill)": [{"reaction": "HF(g) → HF(surface, split or whole)", "mean_from_the_starting_surface": {"r²SCAN+rVV10": -0.91, "RPBE": -0.54, "rev-vdW-DF2": -0.81, "HSE06": -0.72}, "methods_on_its_sign": "they agree", "mean_from_1_to_2_in_the_cell": {"r²SCAN+rVV10": -1.34, "RPBE": -0.9, "rev-vdW-DF2": -1.18, "HSE06": -1.19}}], "taking_off_an_atom": {"about": "The energy to take one atom of the surface into the gas, alone or with ligands from within 5 Å. PET-MAD-S ranked up to 12 unlike atoms that have enough within that reach, mostly with only their own and the nearest others, and DFT relaxed what the easiest of those left behind. That had no further search, so each value is an upper bound on its reaction's energy in this cell. A lone atom was taken from a modified site. Bonds and moves are net changes, since a like atom can drop into the hole. Only these products were tried.", "from_this_surface": [{"leaves_as": "SiHF₂(g)", "its_unpaired_electrons_in_r²SCAN+rVV10": 1, "energy_eV": {"r²SCAN+rVV10": 3.09, "RPBE": 2.61, "rev-vdW-DF2": 3.07, "HSE06": 2.95}, "methods_on_the_sign": "they agree", "bonds_cut": {"Si–Si": 1}, "its_ligands": "It had 3 of its 3 ligands already.", "atoms_tried": 4, "largest_move_of_the_rest_Å": 0.06, "with_the_rest_in_its_lowest_known_form": {"about": "Another calculation reached a lower structure of the remaining atoms, by taking SiF off the surface with added HF (1 in the cell). Getting there from this one may take several hops, which weren't calculated.", "energy_eV": {"r²SCAN+rVV10": 2.75, "RPBE": 2.19, "rev-vdW-DF2": 2.7, "HSE06": 2.61}}}, {"leaves_as": "SiF₂(g)", "its_unpaired_electrons_in_r²SCAN+rVV10": 0, "energy_eV": {"r²SCAN+rVV10": 1.85, "RPBE": 1.18, "rev-vdW-DF2": 1.52, "HSE06": 1.52}, "methods_on_the_sign": "they agree", "bonds_cut": {"Si–Si": 1, "Si–H": 1}, "net_bonds_gained_by_the_rest": {"Si–H": 1}, "its_ligands": "It had 2 of its 2 ligands already.", "atoms_tried": 4, "largest_move_of_the_rest_Å": 1.99}], "from_the_starting_surface": [{"leaves_as": "SiH(g)", "its_unpaired_electrons_in_r²SCAN+rVV10": 1, "energy_eV": {"r²SCAN+rVV10": 6.97, "RPBE": 5.94, "rev-vdW-DF2": 6.39, "HSE06": 6.96}, "methods_on_the_sign": "they agree", "bonds_cut": {"Si–Si": 3}, "its_ligands": "It had 1 of its 1 ligand already.", "atoms_tried": 2, "largest_move_of_the_rest_Å": 0.11, "doubts": ["Some of these results are doubtful; see the notes after them."], "notes_on_the_results": {"doubts": ["It has little or no gap in r²SCAN+rVV10, and the mesh was chosen for a slab with one."]}}]}, "the_modified_layer": {"about": "All in r²SCAN+rVV10, as means over each group. For the surface's own atoms, two numbers are the values before and after the modification. Bonds are judged by distance. A back bond joins two of the starting surface's atoms, other than H and terminal groups, and counts as broken once it's 25% longer or another atom has gone into it. ICOHP (more negative for a stronger covalent bond, and not a bond energy) and the bond order ICOBI come from our DFT code's own, still provisional projection, and compare only between bonds of the same elements. Bader's charges are left out where their basins are in doubt. Löwdin's depend on the projection, and show only trends.", "added_atoms": [{"atoms": "2 F, bonded to 1 Si", "height_over_those_Å": 0.54, "Bader_charge_e": -0.87, "Löwdin_charge_e": -0.48, "F–Si": {"length_Å": 1.593, "ICOHP_eV": -8.3, "ICOBI": 0.67}}, {"atoms": "2 H, bonded to 1 Si", "height_over_those_Å": 0.6, "Bader_charge_e": -0.66, "Löwdin_charge_e": -0.06, "H–Si": {"length_Å": 1.471, "ICOHP_eV": -6.25, "ICOBI": 0.91}}], "lowest_and_highest_added_atom_over_the_starting_top_Å": [-1.66, 1.36], "mean_distance_to_the_nearest_like_added_atom_Å": {"F": 2.55, "H": 1.74}, "the_surface's_atoms": [{"atoms": "1 lifted Si, bonded to 2 F of the added atoms", "rise_Å": 2.31, "Bader_charge_e": [0.67, null], "change_of_Löwdin_charge_e": 1.22, "back_bonds_an_atom": {"before": 3.0, "kept": 0.0, "broken": 3.0, "new": {"Si": 1.0}}}, {"atoms": "2 Si, bonded to 1 H of the added atoms", "rise_Å": 0.0, "Bader_charge_e": [-0.01, 0.69], "change_of_Löwdin_charge_e": 0.11, "back_bonds_an_atom": {"before": 4.0, "kept": 3.0, "broken": 1.0}, "kept_back_bonds": {"to": "Si", "length_Å": [2.348, 2.331], "ICOHP_eV": [-5.55, -5.66], "ICOBI": [0.938, 0.95]}}], "broken_back_bonds_in_the_cell": 3}, "levels_eV": {"about": "The edges are the highest filled and lowest empty levels on the mesh, from the vacuum over the top face. The whole slab's are often states of its untreated back. They are a thin slab's, which may be surface states, and aren't the bulk's ionisation energy or electron affinity.", "edges": {"r²SCAN+rVV10": {"before": {"whole_slab": [-4.92, -3.63]}, "after": {"whole_slab": [-5.21, -3.85]}}, "HSE06": {"before": {"whole_slab": [-5.15, -3.44]}, "after": {"whole_slab": [-5.47, -3.67]}}}, "rise_of_the_vacuum_level_over_the_held_atoms'_potential": {"r²SCAN+rVV10": 0.26, "RPBE": 0.25, "rev-vdW-DF2": 0.25, "HSE06": 0.29}}, "other_structures": {"others_that_r²SCAN+rVV10_relaxed_to_within_0.01_to_0.2_eV_a_cell": 1}, "structure": {"about": "Relaxed in r²SCAN+rVV10, in Cartesian Å, and without its 36 deepest atoms.", "cell": [[11.531, 0.0, 0.0], [-5.766, 9.986, 0.0], [0.0, 0.0, 30.0]], "added": ["F 3.19 0.34 13.38", "F 0.64 0.35 13.38", "H 8.56 4.94 10.37", "H 7.69 3.43 10.36"], "others": ["H 1.93 2.46 13.49", "Si 1.92 1.13 12.84", "H -1.89 7.79 12.04", "H 5.74 7.79 12.04", "H 5.75 1.07 12.04", "H 9.62 1.07 12.04", "H 3.80 4.45 12.03", "H 0.05 4.45 12.03", "H 1.92 7.77 12.03", "Si -1.90 7.80 10.55", "Si 5.74 7.80 10.55", "Si 9.63 1.08 10.55", "Si 5.75 1.08 10.55", "Si 3.81 4.44 10.54", "Si 0.04 4.44 10.54", "Si 1.92 7.77 10.53", "Si 1.92 1.11 10.51", "H 6.82 4.94 10.37", "Si -3.84 8.87 9.77", "Si 5.65 5.62 9.77", "Si -1.81 5.62 9.77", "Si 3.85 2.22 9.77", "Si -0.01 2.22 9.77", "Si 7.69 2.09 9.76", "Si 0.00 8.88 9.76", "Si 3.84 8.88 9.76", "Si 1.92 5.55 9.76", "Si 5.76 5.55 7.42", "Si -1.92 5.55 7.42", "Si -3.84 8.88 7.42", "Si 7.69 2.22 7.42", "Si 3.85 2.22 7.42", "Si 0.00 2.22 7.42", "Si 0.00 8.88 7.41", "Si 3.84 8.88 7.41", "Si 1.92 5.55 7.41"]}, "run_times": ["r²SCAN+rVV10 relaxation of the starting surface in our DFT code, with other functionals' single points (72 atoms): 305 s on 16 vCPUs (AMD EPYC).", "r²SCAN+rVV10 relaxations of a gas in our DFT code, with other functionals' single points, 4 runs (2 to 4 atoms): 368 to 1,851 s each on 8 vCPUs (AMD EPYC, Intel Xeon).", "relaxations with the treatment undone, on the learned potential PET-MAD-S (1.6): 20 s on 16 vCPUs (AMD EPYC).", "r²SCAN+rVV10 relaxations of the surfaces that products leave behind, in our DFT code, with other functionals' single points, 2 runs (70 to 72 atoms): 1,069 to 1,516 s each on 16 vCPUs (AMD EPYC).", "HSE06 single points in our DFT code, from r²SCAN+rVV10's states, 2 runs (70 to 76 atoms): 48 to 50 s each on one H200.", "a look for atoms to remove, on the learned potential PET-MAD-S (1.6), 2 runs: 21 to 40 s each on 16 vCPUs (AMD EPYC 9755, Intel Xeon).", "basin hopping on the learned potentials PET-MAD-XS and PET-MAD-S (1.6), 3 runs (76 atoms): 747 to 1,119 s each on 16 vCPUs (AMD EPYC).", "random changes to structures, with no calculation, 2 runs: 5 to 6 s each on 4 vCPUs (AMD EPYC, Intel Xeon).", "relaxations with a learned potential, and not DFT, 5 runs (76 atoms): 1 to 22 s each on one shared H100.", "r²SCAN+rVV10 relaxations of a coverage's candidates in our DFT code, with other functionals' single points, 2 runs (76 atoms): 308 to 4,756 s each on 16 vCPUs (AMD EPYC, Intel Xeon)."]}